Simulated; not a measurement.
{"reaction": "[Co(H₂O)₆]²⁺ + C₃H₆NO₃⁻ ⇌ [Co(C₃H₆NO₃)(H₂O)₄]⁺ + 2 H₂O", "what": "Binding of C₃H₆NO₃⁻, to give Co(II) with 1 × L-serinate, at a net charge of +1", "ligand": {"name": "L-serinate", "as_a_neutral_molecule": "C₃H₇NO₃", "SMILES_without_its_movable_protons,_and_with_its_donors_numbered": "[NH2:1][C@@H](C[O-:4])C([O-:2])=[O:3]"}, "about": "An equilibrium in water at 25 °C and infinite dilution, of the sort that decides what wet etches, cleans and polishes dissolve and keep in solution. A complex here has one central atom, and is given in its lowest form found, with whatever number of bound waters that has. Ions and ligands are crossed to fill series, so many of these species would really precipitate, polymerise or react further, or form too slowly to be seen, and none of that is considered.", "series": ["Binding of C₃H₆NO₃⁻, to give M(II) with 1 × L-serinate, at a net charge of +1", "Binding of L, with a charge of −1, to give Co(II) with 1 × L, at a net charge of +1", "Binding of C₃H₆NO₃⁻, to give Co(II) with n × L-serinate, at a net charge of +2 − n"], "method": {"solvent": "There are two models of the water, both inside a continuum. The fuller one gives each solute 12 explicit outer waters, beyond any that are bound to its centre. The other has no outer waters. The continuum has no hydrogen bonds, and hydrates small or highly charged ions too weakly, so without outer waters a reaction that neutralises charge is often too favourable by many powers of ten.", "structures": "The learned potential OrbMol-v2, with a cheap continuum and corrections from DFT, searched the number of bound waters, the donors, the protons' places, the shape and the conformation. The lowest forms were then relaxed in B3LYP-D4 by PySCF, in C-PCM water with SMD's radii, with def2-SVP on H to F, def2-TZVP on heavier atoms (less the main groups' f functions), and diffuse functions on N, chalcogens and halogens. They were ranked by their free energy in ωB97M-V, the main method, less 8 kJ/mol for each bound water, which is our estimate of its gain from outer waters. The lowest was given outer waters, as were any close second and any likely form with one or two more bound waters, which may last only among outer ones. The lowest of those was then taken, by that method and the potential's vibrations, or by DFT's own where those were in doubt. It's used in every method. The model with no outer waters uses the form from which that cluster was begun, which needn't be its own lowest. Except under its clusters, a species is described below as it is with no outer waters.", "outer_waters": "The learned potential searched about 250 arrangements of the outer waters on that form, and B3LYP-D4 relaxed the whole of the likeliest cluster in which the solute keeps its protons and ligands. Its vibrations are from one-sided differences of DFT's forces, less the potential's estimate of their anharmonic error. A solute X has the chemical potential of X(H₂O)₁₂, less that of (H₂O)₁₂ at a twelfth of the liquid's concentration. One minimum so stands for the liquid's many arrangements. Bound waters may come off as it relaxes, which leaves more than 12 outer ones, and those further ones are subtracted at water's own chemical potential. The solute's conformation isn't searched again among the waters, so it may keep an inner hydrogen bond that they would really open. A free ligand, or an ion with only water's ligands, usually has the mean of two or three independent searches. Any CCSD(T) value with outer waters is ωB97M-V's, plus what CCSD(T) changes in the reaction without them, in which each proton is for this counted as H₃O⁺ less H₂O. There is none if a species has another form among the waters.", "free_energies": "All methods share the terms for nuclear motion: a rigid rotor with B3LYP-D4's unscaled harmonic vibrations, from differences of its forces, with Grimme's free-rotor entropy for modes under about 100 cm⁻¹. Small imaginary wavenumbers, which waters' nearly free turns often give, count as real. The terms include the spin's multiplicity and the symmetry number, which for a complex and its clusters is that of its donors on the nearest ideal polyhedron, halved if it's chiral and its ligand isn't. A linear complex has the whole molecule's, if that is larger. Other forms, conformers and orbital degeneracy aren't counted. Solutes are at 1 mol/L, and water is the pure liquid.", "energies": "Final energies are single points by PySCF, in the def2-TZVPD basis with density fitting, in SMD's continuum of water at 25 °C, with SMD18's radii for Br and I and at least 2 Å for each metal. Elements past Kr have def2's scalar-relativistic core potentials, and there is no other relativity, no spin–orbit coupling and no counterpoise correction. The second continuum is C-PCM, with 1.2 times the van der Waals radii (1.32 Å for H, and at least 2.4 Å for metals) and no surface tensions. The values in a vacuum are on the same structures. There most ions with two or more negative charges don't bind their last electrons, which only the basis holds in. Open shells are unrestricted. Several fillings of the centre's open shell were tried where its levels lie close.", "water": "With outer waters, a water molecule's chemical potential is the step from (H₂O)₁₂ to (H₂O)₁₃, by the means of about 16 searches of each. Without them, it's that of one molecule in the continuum, at 55.34 mol/L.", "properties": "Charges, spins and Wiberg's bond orders are of ωB97M-V's orbitals in SMD, in intrinsic atomic orbitals that are built on the free atoms' Hartree–Fock orbitals. The frontier levels are that calculation's too, where the lowest empty one is often a diffuse state, and the dipole is about the centre of mass.", "tests": "Of 464 species that were searched again with twice the starts, 13 came out over 14 kJ/mol lower with outer waters, which is 2.5 powers of ten in a constant, and 13 as much higher. The largest fall was 25 kJ/mol. Of 925 searches of outer waters on ions that had several, 1 ended over 25 kJ/mol above their middle one, or the lower of two. Such a stray is left out, but wouldn't be noticed in a complex with a ligand, which nearly always has only one. In 189 reactions with no outer waters, ωB97M-V/def2-QZVPPD was 2.9 kJ/mol from the main method on average (4.2% of their free energies' mean size). In 189 reactions with no outer waters, ωB97M-V by Psi4 was 0.9 kJ/mol from the main method on average (1.3% of their free energies' mean size).", "runs": "The runs below include those on rival forms, whose warnings needn't apply to the forms that are used."}, "results": [{"model": "with 12 outer waters", "equation": "[Co(H₂O)₆]²⁺ + C₃H₆NO₃⁻ ⇌ [Co(C₃H₆NO₃)(H₂O)₄]⁺ + 2 H₂O", "known_error": "Against 553 binding constants that were measured, or follow from measured constants, ωB97M-V's values with 12 outer waters were 2.5 powers of ten off on average (50% of their mean size), with a mean error of +1.8. The other methods' average misses were: PBE0-D3(BJ) 3.3, r²SCAN-D4 2.9, CCSD(T) 2.5 (on 131). Between like-charged cases that differ only in the ion or the ligand, the 2741 changes were off by 67% of their measured mean size, and 92% of the 1754 of a power of ten or more had the right sign. Within one oxidation state, the 2708 changes were off by 67% of their measured mean size, and 92% of the 1736 of a power of ten or more had the right sign. The check of ωB97M-V, whose marks were 2 powers of ten, 50% and 85%, was missed. For the 172 with a ligand that we class, like this one, as binding by two donors, the mean error was +2.3, with a standard deviation of 1.8. For the 137 with this case's charges, the mean error was +1.3, with a standard deviation of 2.0. For the 52 with this ion, the mean error was +2.8, with a standard deviation of 2.4. For the 3 with this ligand, the mean error was +3.3.", "scatter": "Independent searches of one solute's outer waters scatter by about 6 kJ/mol, which here is a standard deviation of about 1.3 in the value.", "log₁₀ K of binding": {"ωB97M-V": 9.5, "PBE0-D3(BJ)": 11.0, "r²SCAN-D4": 10.2}, "agreement": "The 3 methods agree in sign, and span 1.5, or 16% of ωB97M-V's value. They share the structures and the model of the water, whose errors aren't in that spread."}, {"model": "with no outer waters", "equation": "[Co(H₂O)₆]²⁺ + C₃H₆NO₃⁻ ⇌ [Co(C₃H₆NO₃)(H₂O)₄]⁺ + 2 H₂O", "known_error": "Against 553 binding constants that were measured, or follow from measured constants, ωB97M-V's values with no outer waters were 9.3 powers of ten off on average (185% of their mean size), with a mean error of +9.3. The other methods' average misses were: PBE0-D3(BJ) 10.0, r²SCAN-D4 10.1, LC-ωPBE-D3(BJ) 10.4, CCSD(T) 9.1 (on 188). Between like-charged cases that differ only in the ion or the ligand, the 2741 changes were off by 121% of their measured mean size, and 93% of the 1754 of a power of ten or more had the right sign. Within one oxidation state, the 2708 changes were off by 120% of their measured mean size, and 93% of the 1736 of a power of ten or more had the right sign. The check of ωB97M-V, whose marks were 2 powers of ten, 50% and 85%, was missed. For the 172 with a ligand that we class, like this one, as binding by two donors, the mean error was +9.8, with a standard deviation of 4.6. For the 137 with this case's charges, the mean error was +7.7, with a standard deviation of 4.2. For the 52 with this ion, the mean error was +7.8, with a standard deviation of 5.1. For the 3 with this ligand, the mean error was +8.5.", "log₁₀ K of binding": {"ωB97M-V": 13.1, "PBE0-D3(BJ)": 13.9, "r²SCAN-D4": 13.7, "LC-ωPBE-D3(BJ)": 14.6}, "agreement": "The 4 methods agree in sign, and span 1.5, or 11% of ωB97M-V's value. They share the structures and the model of the water, whose errors aren't in that spread.", "in_another_continuum": {"ωB97M-V in C-PCM": 17.1}}], "free_energy's_parts_kJ_per_mol": {"ωB97M-V energy in a vacuum": -842.4, "ωB97M-V SMD solvation": 771.0, "B3LYP-D4 nuclear motion, with spin and symmetry": -3.3, "total with no outer waters": -74.7, "ωB97M-V change to the model with outer waters": 20.3, "total with 12 outer waters": -54.4}, "species": [{"species": "[Co(H₂O)₆]²⁺", "spin": "quartet", "spins_tried": ["quartet"], "ωB97M-V_⟨S²⟩": 3.754, "coordination_number": 6, "shape": "octahedral", "bonds_to_the_centre": [{"donor": "H₂O", "B3LYP-D4_lengths_Å": [2.112, 2.113, 2.113, 2.126, 2.126, 2.126], "ωB97M-V_bond_orders": [0.16, 0.16, 0.16, 0.16, 0.16, 0.16]}], "ωB97M-V_charges_e": {"Co": 1.44, "H₂O, on average": 0.09}, "ωB97M-V_spin_on_the_centre": 2.8, "most_positive_proton": {"on": "O", "ωB97M-V_charge_e": 0.436, "B3LYP-D4_bond_length_Å": 0.971}, "ωB97M-V_levels_eV": {"highest filled": -10.672, "lowest empty": 0.311}, "ωB97M-V_dipole_D": 8.37, "ωB97M-V_SMD_solvation_energy_kJ_per_mol": -928.8, "B3LYP-D4_zero_point_energy_kJ_per_mol": 384.8, "B3LYP-D4_symmetric_stretch_of_the_bonds_to_the_centre_cm⁻¹": 346, "symmetry_number": 24, "searched": {"relaxations by the learned potential": 396, "constitutions ranked by DFT": 13, "forms that DFT began to relax": 12}, "other_forms": [{"form": "[Co(H₂O)₅]²⁺", "spin": "quartet", "shape": "trigonal bipyramidal", "donors": {"H₂O": 5}, "free_energy_above_it_with_no_outer_waters_kJ_per_mol": {"ωB97M-V": 27.5, "PBE0-D3(BJ)": 23.6, "r²SCAN-D4": 29.8, "LC-ωPBE-D3(BJ)": 21.7}}], "its_clusters_with_outer_waters": [{"hydrogen_bonds_given_to_the_outer_waters": 12, "hydrogen_bonds_taken_from_them": 6, "ωB97M-V_charge_on_them_e": 0.52, "B3LYP-D4_bonds_to_the_centre_Å": {"H₂O": [2.138, 2.142, 2.143, 2.153, 2.156, 2.156]}, "ωB97M-V_chemical_potential_less_that_with_no_outer_waters_kJ_per_mol": -12.3}, {"hydrogen_bonds_given_to_the_outer_waters": 12, "hydrogen_bonds_taken_from_them": 3, "ωB97M-V_charge_on_them_e": 0.63, "B3LYP-D4_bonds_to_the_centre_Å": {"H₂O": [2.072, 2.134, 2.137, 2.148, 2.15, 2.172]}, "ωB97M-V_chemical_potential_less_that_with_no_outer_waters_kJ_per_mol": -23.4}, {"hydrogen_bonds_given_to_the_outer_waters": 12, "hydrogen_bonds_taken_from_them": 4, "ωB97M-V_charge_on_them_e": 0.59, "B3LYP-D4_bonds_to_the_centre_Å": {"H₂O": [2.073, 2.13, 2.151, 2.156, 2.162, 2.167]}, "ωB97M-V_chemical_potential_less_that_with_no_outer_waters_kJ_per_mol": -14.9}]}, {"species": "C₃H₆NO₃⁻", "spin": "singlet", "the_ligands'_movable_protons_are_on": {"alcohol O": 1}, "most_positive_proton": {"on": "O", "ωB97M-V_charge_e": 0.382, "B3LYP-D4_bond_length_Å": 0.977}, "ωB97M-V_most_negative_donor's_charge_e": -0.78, "ωB97M-V_levels_eV": {"highest filled": -9.376, "lowest empty": 1.134}, "ωB97M-V_dipole_D": 9.94, "ωB97M-V_SMD_solvation_energy_kJ_per_mol": -302.2, "B3LYP-D4_zero_point_energy_kJ_per_mol": 261.7, "symmetry_number": 1, "searched": {"relaxations by the learned potential": 352, "constitutions ranked by DFT": 6, "forms that DFT began to relax": 11}, "its_clusters_with_outer_waters": [{"hydrogen_bonds_given_to_the_outer_waters": 1, "hydrogen_bonds_taken_from_them": 7, "ωB97M-V_charge_on_them_e": -0.46, "ωB97M-V_chemical_potential_less_that_with_no_outer_waters_kJ_per_mol": -17.2}, {"hydrogen_bonds_given_to_the_outer_waters": 2, "hydrogen_bonds_taken_from_them": 6, "ωB97M-V_charge_on_them_e": -0.38, "ωB97M-V_chemical_potential_less_that_with_no_outer_waters_kJ_per_mol": -5.8}, {"hydrogen_bonds_given_to_the_outer_waters": 2, "hydrogen_bonds_taken_from_them": 7, "ωB97M-V_charge_on_them_e": -0.45, "ωB97M-V_chemical_potential_less_that_with_no_outer_waters_kJ_per_mol": -11.1}]}, {"species": "[Co(C₃H₆NO₃)(H₂O)₄]⁺", "spin": "quartet", "spins_tried": ["quartet"], "ωB97M-V_⟨S²⟩": 3.755, "coordination_number": 6, "shape": "octahedral", "opposite_each_other": ["H₂O and H₂O", "H₂O and amine N of C₃H₆NO₃", "H₂O and carboxyl O of C₃H₆NO₃"], "bonds_to_the_centre": [{"donor": "carboxyl O of C₃H₆NO₃", "B3LYP-D4_lengths_Å": [2.067], "ωB97M-V_bond_orders": [0.2]}, {"donor": "amine N of C₃H₆NO₃", "B3LYP-D4_lengths_Å": [2.132], "ωB97M-V_bond_orders": [0.21]}, {"donor": "H₂O", "B3LYP-D4_lengths_Å": [2.139, 2.14, 2.153, 2.156], "ωB97M-V_bond_orders": [0.16, 0.15, 0.14, 0.14]}], "ωB97M-V_charges_e": {"Co": 1.41, "C₃H₆NO₃": -0.67, "H₂O, on average": 0.07}, "ωB97M-V_spin_on_the_centre": 2.78, "the_ligands'_movable_protons_are_on": {"alcohol O": 1}, "most_positive_proton": {"on": "O", "ωB97M-V_charge_e": 0.433, "B3LYP-D4_bond_length_Å": 0.971}, "ωB97M-V_levels_eV": {"highest filled": -9.531, "lowest empty": 0.53}, "ωB97M-V_dipole_D": 16.69, "ωB97M-V_SMD_solvation_energy_kJ_per_mol": -398.5, "B3LYP-D4_zero_point_energy_kJ_per_mol": 529.2, "symmetry_number": 1, "searched": {"relaxations by the learned potential": 220, "constitutions ranked by DFT": 32, "forms that DFT began to relax": 9}, "other_forms": [{"form": "[Co(C₃H₆NO₃)(H₂O)₃]⁺", "spin": "quartet", "shape": "octahedral", "donors": {"amine N of C₃H₆NO₃": 1, "alcohol OH of C₃H₆NO₃": 1, "carboxyl O of C₃H₆NO₃": 1, "H₂O": 3}, "the_ligands'_movable_protons_are_on": {"alcohol O, bound to the centre": 1}, "free_energy_above_it_with_no_outer_waters_kJ_per_mol": {"ωB97M-V": -1.8, "PBE0-D3(BJ)": -0.3, "r²SCAN-D4": 0.7, "LC-ωPBE-D3(BJ)": -5.2}}], "B3LYP-D4_harmonic_wavenumbers_cm⁻¹": "47 64 70 96 109 111 120 123 131 132 138 143 162 192 217 238 254 273 284 301 306 323 332 349 375 386 392 448 484 509 530 545 546 562 588 670 819 855 896 921 1000 1049 1069 1136 1166 1231 1266 1322 1367 1403 1438 1467 1576 1579 1585 1595 1598 1623 3044 3085 3107 3341 3486 3554 3751 3752 3753 3795 3808 3827 3828 3829", "B3LYP-D4_atoms_Å": "Co 0.000 0.000 0.000; N -1.426 1.404 0.735; C -2.445 1.708 -0.295; C -2.275 3.104 -0.885; O -1.057 3.173 -1.636; C -2.444 0.640 -1.414; O -1.479 -0.196 -1.431; O -3.378 0.655 -2.237; H -1.875 0.965 1.542; H -0.998 2.263 1.087; H -3.450 1.691 0.152; H -2.260 3.843 -0.067; H -3.132 3.321 -1.540; O -0.886 -1.639 1.086; O 1.004 1.550 -1.079; O 1.338 -1.438 -0.883; O 1.387 0.191 1.618; H 2.063 -0.503 1.678; H 2.013 -1.042 -1.458; H 0.346 2.263 -1.285; H -1.712 -1.958 0.689; H -0.914 4.083 -1.937; H 1.737 1.978 -0.611; H 1.874 1.030 1.657; H 0.901 -2.111 -1.429; H -0.329 -2.427 1.192", "forms_compared_with_outer_waters": {"about": "Each is from its own search, and as DFT left it. Their free energies are by ωB97M-V and the learned potential's vibrations, and are unsure by about 10 kJ/mol. ", "forms": [{"form": "[Co(C₃H₆NO₃)(H₂O)₄]⁺", "spin": "quartet", "shape": "octahedral", "donors": {"amine N of C₃H₆NO₃": 1, "carboxyl O of C₃H₆NO₃": 1, "H₂O": 4}, "the_ligands'_movable_protons_are_on": {"alcohol O": 1}, "free_energy_kJ_per_mol": 0}, {"form": "[Co(C₃H₆NO₃)(H₂O)₃]⁺", "spin": "quartet", "shape": "octahedral", "donors": {"amine N of C₃H₆NO₃": 1, "alcohol OH of C₃H₆NO₃": 1, "carboxyl O of C₃H₆NO₃": 1, "H₂O": 3}, "the_ligands'_movable_protons_are_on": {"alcohol O, bound to the centre": 1}, "free_energy_kJ_per_mol": 14}]}, "its_clusters_with_outer_waters": [{"hydrogen_bonds_given_to_the_outer_waters": 8, "hydrogen_bonds_taken_from_them": 6, "ωB97M-V_charge_on_them_e": 0.24, "B3LYP-D4_bonds_to_the_centre_Å": {"carboxyl O of C₃H₆NO₃": [2.116], "amine N of C₃H₆NO₃": [2.143], "H₂O": [2.1, 2.143, 2.165, 2.172]}, "ωB97M-V_chemical_potential_less_that_with_no_outer_waters_kJ_per_mol": -26.0}], "the_first_cluster's_B3LYP-D4_atoms_Å": "Co 0.000 0.000 0.000; N -1.240 1.415 1.025; C -2.408 1.816 0.215; C -2.292 3.261 -0.282; O -1.136 3.478 -1.091; C -2.646 0.845 -0.953; O -1.749 -0.042 -1.189; O -3.693 0.968 -1.615; H -1.555 0.939 1.873; H -0.719 2.235 1.342; H -3.325 1.782 0.825; H -2.230 3.922 0.597; H -3.199 3.522 -0.846; O -0.655 -1.559 1.245; O 0.801 1.612 -1.216; O 1.096 -1.375 -1.264; O 1.688 0.226 1.302; H 2.337 -0.502 1.184; H 1.363 -0.949 -2.111; H 0.107 2.319 -1.243; H -1.619 -1.781 1.241; H -1.406 3.650 -2.038; H 1.560 2.013 -0.721; H 2.158 1.072 1.123; H 0.607 -2.205 -1.498; H -0.166 -2.418 1.197; O 5.149 3.421 -0.325; H 5.304 3.271 -1.271; H 5.838 2.901 0.118; O -1.080 -0.441 -3.936; H -0.133 -0.193 -3.961; H -1.309 -0.368 -2.986; O -2.746 -2.559 -1.538; H -3.381 -2.638 -2.266; H -2.437 -1.620 -1.547; O 0.781 4.733 0.476; H 1.061 5.586 0.112; H 0.117 4.385 -0.164; O -3.022 1.514 -4.282; H -3.407 1.303 -3.403; H -2.282 0.865 -4.345; O -3.314 -2.154 1.127; H -3.555 -2.951 1.624; H -3.295 -2.431 0.183; O 2.612 2.684 0.480; H 3.512 2.957 0.187; H 2.065 3.504 0.553; O 2.955 -2.132 0.568; H 3.869 -2.298 0.294; H 2.457 -1.902 -0.253; O -1.901 3.890 -3.596; H -1.148 4.063 -4.182; H -2.288 3.029 -3.913; O 0.754 -3.891 0.963; H 0.455 -3.990 0.033; H 1.634 -3.464 0.892; O 1.576 0.259 -3.419; H 1.388 0.944 -2.732; H 2.417 0.500 -3.835; O -0.267 -3.682 -1.646; H -0.114 -4.213 -2.442; H -1.212 -3.390 -1.683"}], "run_times": ["a search by a learned potential (OrbMol-v2, with a cheap continuum), with single points by B3LYP-D4 in C-PCM water in PySCF, 4 runs (3 to 22 atoms): 18 to 286 s each on 8 vCPUs (AMD EPYC).", "relaxation of the likeliest forms by B3LYP-D4 in C-PCM water, in PySCF, 2 runs (22 atoms): 819 to 1,046 s each on 8 vCPUs (AMD EPYC, Intel Xeon).", "a search by a learned potential (OrbMol-v2, with a cheap continuum), with single points and forces by B3LYP-D4 in C-PCM water in PySCF, 2 runs (13 to 22 atoms): 180 to 264 s each on 8 vCPUs (AMD EPYC).", "relaxation of the likeliest forms by B3LYP-D4 in C-PCM water, in PySCF, 3 runs (3 to 13 atoms): 17 to 262 s each on 4 vCPUs (AMD EPYC).", "vibrations by B3LYP-D4 in C-PCM water, in PySCF, 2 runs (3 to 13 atoms): 5 to 291 s each on 4 vCPUs (AMD EPYC).", "def2-TZVPD single points in PySCF, in four functionals in SMD water, and in ωB97M-V also in C-PCM and a vacuum, 12 runs (3 to 26 atoms): 11 to 2,145 s each on 4 vCPUs (AMD EPYC).", "vibrations by B3LYP-D4 in C-PCM water, in PySCF, 4 runs (16 to 26 atoms): 251 to 1,687 s each on 16 vCPUs (AMD EPYC, Intel Xeon).", "a search of outer waters by a learned potential (OrbMol-v2, with a cheap continuum), 8 runs (49 to 62 atoms): 512 to 1,699 s each on 32 vCPUs (AMD EPYC, Intel Xeon).", "relaxation with outer waters by B3LYP-D4 in C-PCM water, in PySCF, 6 runs (49 to 55 atoms): 456 to 1,806 s each on 16 vCPUs (AMD EPYC, Intel Xeon).", "vibrations with outer waters by B3LYP-D4 in C-PCM water, in PySCF, 20 runs (49 to 62 atoms): 897 to 2,668 s each on 32 vCPUs (AMD EPYC, Intel Xeon).", "def2-TZVPD single points in PySCF, in three functionals in SMD water, 6 runs (49 to 55 atoms): 690 to 1,709 s each on 16 vCPUs (AMD EPYC).", "a search by a learned potential (OrbMol-v2, with a cheap continuum), with single points and forces by B3LYP-D4 in C-PCM water in PySCF (29 atoms): 1,277 s on 16 vCPUs (Intel Xeon).", "relaxation of the likeliest forms by B3LYP-D4 in C-PCM water, in PySCF (29 atoms): 2,031 s on 16 vCPUs (AMD EPYC).", "def2-TZVPD single points in PySCF, in four functionals in SMD water, and in ωB97M-V also in C-PCM and a vacuum (29 atoms): 991 s on 8 vCPUs (AMD EPYC).", "relaxation with outer waters by B3LYP-D4 in C-PCM water, in PySCF, 2 runs (59 to 62 atoms): 1,614 to 1,722 s each on 32 vCPUs (AMD EPYC, Intel Xeon).", "def2-TZVPD single points in PySCF, in three functionals in SMD water, 2 runs (59 to 62 atoms): 1,142 to 1,433 s each on 32 vCPUs (AMD EPYC, Intel Xeon)."]}